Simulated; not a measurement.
{"formula": "RbGeON", "space_group": "Pca2_1", "property": "orbital make-up of the electronic states", "method": {"name": "r²SCAN, with Löwdin's projections of the states", "program": "our DFT code", "known_error": "In our tests on 61 crystals, our DFT code and VASP agreed within 0.05 eV on a centre and 1 point on a share nine times in ten, but another choice of orbitals often changes a share by 10 to 60% of itself, and typically moves a centre by 0.1 eV, or by 0.3 for an early metal's d and 0.7 for a metal's p."}, "notes": ["Our DFT code projects the states on free atoms' orbitals, made orthogonal by Löwdin's method, and our own script averages over energy, so counts and shares are approximate.", "A shell's centre is the mean energy of the middle 80% of its filled states, over all its element's atoms, and its marks are the means around their 10% and 90% points. Its count includes its share of the bonds, so a formally empty shell has one too.", "What a shell has below the lowest energy that is counted, as in the 2s bands of N, O and F, is left out, so its count can be short.", "Energies are from the valence-band top, and states are counted down to −12 eV, or −17 for Rb 4p and Ge 4s. A shell may have gaps between its marks, so its centre is a mean and needn't be a level. Weight in a distant band can pull a mark far out, and the centre too.", "The shares of the highest filled and the lowest empty state are means over any states that are degenerate with them. Those within 0.3 eV can differ, since a flatter band nearby can outweigh that state.", "These states are calculated without spin–orbit coupling, which would split Rb 4p.", "The remaining notes are on the crystal's structure and ground state.", "One of its competing phases is an azide, and r²SCAN makes azides too stable beside N₂. So an azide can seem stable though the real one would release energy by giving off N₂.", "The gap in r²SCAN is typically 20 to 30% too narrow, by our tests."], "caution": "Some of these results are doubtful; see the notes after them.", "values": {"filled_shells": {"Rb 4p": {"electrons_per_atom": 5.9, "centre_eV": -9.74, "lower_mark_eV": -10.2, "upper_mark_eV": -9.3}, "Ge 4s": {"electrons_per_atom": 0.7, "centre_eV": -8.16, "lower_mark_eV": -15.0, "upper_mark_eV": -4.8}, "Ge 4p": {"electrons_per_atom": 1.2, "centre_eV": -3.86, "lower_mark_eV": -6.8, "upper_mark_eV": -2.0}, "O 2p": {"electrons_per_atom": 5.2, "centre_eV": -1.51, "lower_mark_eV": -3.9, "upper_mark_eV": -0.4}, "N 2p": {"electrons_per_atom": 4.4, "centre_eV": -2.87, "lower_mark_eV": -7.3, "upper_mark_eV": -0.3}}, "shares_within_0.3_eV_of_the_valence_band_top_percent": {"N 2p": 62, "O 2p": 34, "Ge 4p": 1, "the rest": 3}, "shares_within_0.3_eV_of_the_conduction_band_bottom_percent": {"Ge 4s": 23, "O 2p": 7, "N 2p": 3, "Ge 4p": 2, "the rest": 66}, "shares_of_the_highest_filled_state_percent": {"N 2p": 75, "O 2p": 22, "the rest": 2}, "shares_of_the_lowest_empty_state_percent": {"Ge 4s": 23, "O 2p": 5, "Ge 4p": 2, "the rest": 70}}, "structure": {"cell": {"a": 5.851, "b": 8.343, "c": 5.311}, "sites": [["Rb", "4a", 0.0499, 0.1411, 0], ["Ge", "4a", 0.0966, 0.588, 0.0226], ["O", "4a", 0.0489, 0.7927, 0.9984], ["N", "4a", 0.1317, 0.5287, 0.3611]], "relaxed_in": "r²SCAN", "starting_structure": "a guess, made by putting other elements into another crystal's structure, and relaxing or resizing it with learned potentials"}, "ground_state": {"method": "r²SCAN", "program": "our DFT code", "energy_above_hull_meV_per_atom": 0, "magnetic_order": "none"}, "notes_on_the_results": {"notes": ["The highest energy at which Rb 4p holds most of the states is −9.22 eV, and the next band begins 0.75 eV above that.", "The rest of the states lies in shells that aren't named, such as most elements' outer s, or in no orbital, as between the atoms. At the conduction-band bottom it is so large that the named shells are a poor description. Most metals' empty p shells aren't projected on, so their neighbours' counts and shares take in part of that weight."]}, "run_times": {"this_property": ["Our DFT code, r²SCAN single point with density of states (16 atoms, 75 k-points, 770-point k-mesh for the density of states): 42 s on 16 vCPUs (Intel Xeon)."]}}